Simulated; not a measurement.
{"formula": "NiPdCuAl", "space_group": "I-4m2", "property": "relaxed structure and formation energy", "method": {"name": "r²SCAN", "program": "dft", "known_error": "On alloys and other crystals with few anions or none in our tests, it missed measured formation enthalpies by 0.05 eV per atom and volumes by 1.5% on average. Its competing phases and elements may have used any of our builds. Put on one zero, their energies agreed within 0.13 meV per atom in nine of ten, but about one magnetic run in fifty ended in another state."}, "notes": ["A learned potential took the relaxation's first steps, and DFT finished it. No distortion of lower symmetry was looked for, except any that an order of spins or orbitals brings, so the crystal may be unstable against one.", "The hull is built from a list of measured and predicted phases of these elements, in the same method. Most of those were relaxed by a learned potential and then loosely by DFT, which in a few left the potential's cell as it was.", "In our tests the cohesive energies of 22 transition metals missed by 0.4 eV per atom on average, and a compound carries its elements' errors in proportion.", "The states at the Fermi level are averaged over about 0.1 eV.", "Our list of phases has no other structure of this formula, so none was compared."], "values": {"formation_energy_eV_per_atom": -0.473, "energy_above_hull_meV_per_atom": 40, "cohesive_energy_eV_per_atom": 4.53, "band_gap_eV": 0.0, "states_at_fermi_level_per_eV_per_atom": 0.26, "unenhanced_sommerfeld_coefficient_mJ_per_K2_per_mol_of_atoms": 0.62, "density_g_per_cm3": 8.5, "volume_Å3_per_atom": 12.48, "magnetic_order": "none", "dimensions_of_bonding": 3, "is_polar": false, "nearest_neighbours_Å": {"Ni–Al": 2.56, "Ni–Cu": 2.56, "Pd–Cu": 2.56}, "neighbours": {"Ni": "4 Cu at 2.56 Å, 4 Al at 2.56 Å and 4 Pd at 2.73 Å [cuboctahedron]", "Pd": "4 Cu at 2.56 Å, 4 Al at 2.56 Å and 4 Ni at 2.73 Å [cuboctahedron]", "Cu": "4 Ni at 2.56 Å, 4 Pd at 2.56 Å and 4 Al at 2.73 Å [cuboctahedron]", "Al": "4 Ni at 2.56 Å, 4 Pd at 2.56 Å and 4 Cu at 2.73 Å [cuboctahedron]"}, "shortest_distances_of_other_pairs_Å": {"Ni–Ni": 3.86, "Pd–Pd": 3.86, "Cu–Cu": 3.86, "Al–Al": 3.86}, "lowest_mixture_of_other_formulas": [{"formula": "Ni2CuAl", "space_group": "P4/mmm", "share_of_atoms": 0.5, "formation_energy_eV_per_atom": -0.387, "structure_is_by_analogy": true}, {"formula": "Pd2CuAl", "space_group": "I4/mmm", "share_of_atoms": 0.5, "formation_energy_eV_per_atom": -0.64, "structure_is_from": "OQMD"}], "energy_above_that_mixture_meV_per_atom": 40}, "structure": {"cell": {"a": 3.86, "c": 6.702}, "sites": [["Ni", "2a", 0, 0, 0], ["Pd", "2b", 0, 0, 0.5], ["Cu", "2c", 0, 0.5, 0.25], ["Al", "2d", 0, 0.5, 0.75]], "relaxed_in": "r²SCAN", "before_relaxation": {"source": "a calculated one from the Alexandria database", "space_group": "I-4m2", "cell": {"a": 3.892, "c": 6.817}, "sites": [["Ni", "2a", 0, 0, 0], ["Pd", "2b", 0, 0, 0.5], ["Cu", "2c", 0, 0.5, 0.25], ["Al", "2d", 0, 0.5, 0.75]]}}, "notes_on_the_results": {"notes": ["The formation energy is relative to ferromagnetic fcc Ni, fcc Pd (ferromagnetic in r²SCAN, unlike the real metal; the moments lower that metal by about 10 meV per Pd atom), fcc Cu and fcc Al.", "No lower state came from starting with parallel or opposed spins."]}, "run_times": {"relaxation_and_ground_state": ["The learned potential PET-OMat, first guess at the structure, which DFT may not use (4 atoms): 9 s on 4 vCPUs (Intel Xeon).", "r²SCAN single point, 10 runs: from 10 s (4 atoms, 200 k-points, spin-polarised) to 52 s (8 atoms, 432 k-points, spin-polarised, light settings) on 4 vCPUs (Intel Xeon), summing to 3.0 min.", "r²SCAN single point (8 atoms, 500 k-points, spin-polarised, light settings): 7 s on 16 vCPUs (AMD EPYC).", "r²SCAN relaxation (4 atoms, 800 k-points, 6 steps): 20 s on 4 vCPUs (Intel Xeon).", "r²SCAN relaxation (4 atoms, 4,500 k-points, 6 steps): 8 s on 16 vCPUs (AMD EPYC).", "r²SCAN single point with band energies (4 atoms, 800 k-points, bands at 349 k-points): 34 s on 4 vCPUs (Intel Xeon).", "Together these used 20 vCPU-minutes."]}}